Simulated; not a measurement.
{"film": "Rh", "face": "Rh(211)", "precursor": "Rh(CH2CHCHCH2)Cp", "co_reactants": ["O2"], "abbreviations": {"CpH": "cyclopentadiene, C5H6", "Cp": "cyclopentadienyl, C5H5"}, "about": "A calculated cycle of thermal atomic layer deposition (ALD), in growth on one face of the film itself, so it says nothing of nucleation on another material. Its values are calculated, and use a measurement only where they say so. The precursor and the process may never have been tried, and volatility wasn't calculated. * marks an adsorbed species, (g) a gas and (s) a solid. Formulas show which atoms are joined, and no multiple bonds.", "caveat": "In rev-vdW-DF2's tests of this slab with Cl, CO and an adatom, a finer k-mesh than the energies' moved an energy of adsorption by up to 0.02 eV (1.3%), a wider cell (where the site was the same) by 0.006 eV (0.4%), and more held layers by 0.03 eV (1.7%), where the percentages are of those energies' mean size. The clean slab has no moment in rev-vdW-DF2, but r²SCAN+rVV10 has a magnetic state that is 2 meV an atom lower, which isn't used.", "series": ["Thermal ALD on Rh(211) with O2, in which the metal's precursor changes", "Thermal ALD on Rh(211) from Rh(CH2CHCHCH2)Cp, in which the co-reactant changes", "Thermal ALD from Rh(CH2CHCHCH2)Cp and O2, in which the film or its face changes"], "conditions": "Rh(CH2CHCHCH2)Cp at 10 Pa for 2 s, then O2 at 100 Pa for 10 s, each followed by 5 s in vacuum.", "method": {"slab": "The slab was cut from the crystal at rev-vdW-DF2's lattice (a = 3.811 Å), and is 8.4 Å thick, with its lowest 50% of atoms held. It has (111) terraces three atoms wide, between (100) steps.", "dft": "Plane-wave PAW DFT in our DFT code. Each adsorbed fragment and each step was calculated alone on a slab about 11 to 14 Å wide. Learned potentials proposed poses and paths, and rev-vdW-DF2 gave the structures and the adsorbates' harmonic vibrations. r²SCAN+rVV10, optB88-vdW and RPBE are single points on those. optB88-vdW is close kin to rev-vdW-DF2, so their agreement shows little. RPBE has no dispersion, and can leave a molecule unbound on those structures, which acts as a false barrier to its landing, so its kinetics means little for bulky precursors.", "network": "The steps were listed by rule: the loss of each ligand, the scissions of small fragments, chosen transfers of H and of ligands, and the ways to volatile products. A step outside that list may be faster. A metal complex or silane that any of our cycles doses is taken only in the pose in which it lands, even where a step makes it on the face. Some have a form that is lower by 0.2 to about 2 eV, so such a step can be far too slow. A larger ligand breaks down only by the one or two routes that a rough search with the learned potential PET-MAD found easiest, and takes H in one order. That choice matters: for one Ru precursor, adding other cycles' carbon fragments cut the growth 7 to 600 times, and the precursor's own deposition thousands of times.", "rates": "Harmonic transition-state theory, on the adsorbates' own modes less a saddle's lowest, with those under 50 cm⁻¹ raised to that, and ideal gases with their full entropy. There's no tunnelling, and equivalent paths count once. Diffusion and a molecule's landing in its adsorbed state are assumed to have no barrier. An atom joins or leaves a solid, with no barrier, as a bare adatom. On a flat face a lone one usually lies well above the solid, so the last ligand may leave more easily at a real step or island. A metal atom can also do so with one of the face's O, as at a kink, and in a further run with one halogen. Either can give etching, which may or may not be real. Where DFT's layers of a compound film's own elements, or of Al or Zn, gather into islands, atoms also pass straight between those and the solids, which can speed etching as well as growth, though a step's values are a lone adatom's. Other atoms first have to leave theirs.", "simulation": "Our own mean-field rate equations, with 15 sites a nm² and nothing fitted to measurements, ran from the clean face for up to 100 cycles. Residues can go on building up for thousands, so even a growth that isn't marked as still changing may later fall, or stop. By-products never return, one with a metal, Si or B but no C or H leaves no faster than its vapour pressure in that functional allows (where it isn't also a reactant, and the calculated solids and 100 Pa of O2 can make it up; RPBE's is often many powers of ten above the others', and can give false etching), and the face keeps its structure. In a cycle, residues stay on top and block the face, and a solid that their chemical potentials favour is only noted. The precursor was also run by itself, on the steps that all its cycles on this face share, and once more with its metal's carbides, nitrides, oxides and phosphides free to grow and one atomic layer of the film within reach. Any carbon of its own can also become graphite, with no barrier, in a third such run, and in no other. In those three its own O, and its N except on a nitride, are crowded as its other fragments are. No other solid has a surface of its own, so the model can miss the growth of an oxide that ends a real window. The cycles ended sooner only where they repeated exactly, or were very slow to integrate. Any others are marked as still changing if their deposit varied by over 5% plus 0.005 atoms a nm² in the last 30, unless they swing. A swing's mean can depend on the time steps. Bare foreign adatoms that are under 1e-20 a site name no solid, unless the face also holds islands of them, or bare carbon chains.", "crowding": "A fragment's binding weakens as in DFT's layers of it, or of one with the same two or more atoms other than H, and steeply beyond the densest, which a small cell can make too sharp for a large ligand. Any other, and NH3, is raised by the layer's spreading pressure times its van der Waals footprint, and if it's volatile by at most its binding. Any attraction in DFT's layers is left out, unless single atoms gather into islands. A gas with a calculated vapour pressure counts as volatile above 1e-4 Pa, a sharp switch that can itself start or stop the growth. Only this cycle's own layers lend their curves, so another cycle on this face may crowd the same fragment differently. A molecule that may lie on top of the layer takes almost no room, so one that evaporates slowly can pile up past a layer. A metal complex's saddle is raised as its reactants are, and any other by the mean of its two sides. There are no hydrogen bonds between unlike species, so NH3 and H2O are hindered too much. In 5678 of our rev-vdW-DF2 calculations of a fragment or a saddle in a layer of another, made after this rule was chosen, the mean rise was 0.52 eV, and 0.80 eV by this rule, whose mean error was 0.50 eV (77% of the rises' mean size). 40% of those layers were of O, CO, Cl or F, and 75% on pure metals. A full layer can jam, since a step's products need their whole size in it, which can give a false lack of growth. Growth can be very sensitive to those sizes: making one residue 7% smaller cut one cycle's a hundredfold, and giving fragments that differ only in H their own sizes, in place of one, moved some onsets by over 200 K, in several functionals alike. The model also assumes that H crowds only H, that bare metal atoms crowd only each other, that a co-reactant's own O, N, halogen, Si, B, Al or Zn species crowd only each other (but for O beside a halide or oxide precursor), and that all the rest crowd each other. In DFT's layers those groups do crowd each other. The assumption stands in for a real layer's defects and for reactions on top of it, so the groups' amounts can add up to more than a real face holds. One further run has a single group. Where a layer was calculated in two cells, and its lone fragment binds more strongly in the wider one than in the narrower, that gain is left out, as is any smaller repulsion."}, "checks_against_measurements": ["This model missed our pass mark against published processes (70% of each outcome right, and temperatures within 50 K, better than guessing their median and 75% in order). So did an earlier version, whose cases guided its changes. It ran at its own doses, on flat faces, and is fitted to no case, but wasn't built blind to any. Growth counted, self-limited or not, at any temperature that the paper tried, unless one foreign solid stayed favoured. The figures are rev-vdW-DF2's. Its new cases are too few for a pass. Of 6 processes that grew the metal, it grew it in 3, but all of those are just old cases with one more dose. In 6 that grew an oxide or a nitride, it grew no metal, but nothing else either. For 7 precursors, its temperatures of decomposition were a mean 219 K from the published ones (42% of the absolute temperature; +162 K with its sign), or 120 K (23%; +40 K) if their carbon can become graphite, against 85 K for guessing their median. Many of the published ones are only upper bounds, and one is disputed. On the old cases, which are no test of the changes, it grew the metal in 19 of the 24 that did (RPBE in 4, and rev-vdW-DF2 in 2 if every adsorbate crowds every other), and wrongly in 3 of the 11 that didn't. It was off by 78 K (16%; +58 K) in 18 lowest reported temperatures of growth, against 47 K for guessing, and by 267 K (50%; +255 K) in 8 of decomposition, or 126 K (24%; +37 K) with graphite, against 86 K. Temperatures outside 50 to 650 °C count as those ends, and without graphite 9 of the 15 precursors didn't decompose below 650 °C. Most of the processes that grew the metal burn the ligands of Ru, Rh or Ir, and none confirms the model's growth from a chloride, or of a silicide or an aluminide.", "Against the tabulated enthalpies of 26 whole reactions of 12 precursors (halides, carbonyls and RuO₄), for each molecule of precursor, the mean absolute error was 1.57 eV (47% of the mean size) in rev-vdW-DF2, 1.59 (47%) in r²SCAN+rVV10, 1.94 (57%) in optB88-vdW and 1.76 (52%) in RPBE. Every one was too far uphill in every method, so the methods' spread doesn't show this error. VASP repeated three of them in all but RPBE, and was a further 0.05 to 0.36 eV uphill (2% to 13% of the error). In rev-vdW-DF2, 93 differences between them of over 0.3 eV (5.1 on average) were 15% off, and 95% had the right sign. So rev-vdW-DF2 missed our pass mark (0.5 eV and 15%). For 3 that burn two precursors' ligands, the mean absolute error was 5.53 eV (8.9% of the mean size) in rev-vdW-DF2, 4.46 (7.1%) in r²SCAN+rVV10, 5.67 (9.1%) in optB88-vdW and 4.88 (7.8%) in RPBE. So rev-vdW-DF2 missed our pass mark (the same).", "Against 15 barriers of small molecules on Ru, Rh, Ir and NiAl, derived from measurements (three are those of functionals that match molecular beams, one of them RPBE), the mean absolute error was 0.41 eV (46% of the mean size) in rev-vdW-DF2, 0.50 (55%) in r²SCAN+rVV10, 0.35 (39%) in optB88-vdW and 0.16 (18%) in RPBE. On average rev-vdW-DF2 put the 7 from the gas 0.56 eV (77%) too low, the 5 splittings on the surface 0.29 eV (31%) too low and the 3 recombinations 0.28 eV (22%) too high. In rev-vdW-DF2, 29 differences between them of over 0.2 eV (0.87 on average) were 58% off, and 86% had the right sign. So rev-vdW-DF2 missed our pass mark (0.2 eV and 25%, with differences under 50% off and 85% right in sign). RPBE met it. Trends between faces are barely tested. No measured case had a halogen, a precursor or a large ligand, or was on Mo or a silicide.", "Against 9 binding energies of H, O and small molecules on Ru, Rh and Ir, derived from measurements, the mean absolute error was 0.33 eV (29% of the mean size) in rev-vdW-DF2, 0.49 (43%) in r²SCAN+rVV10, 0.33 (29%) in optB88-vdW and 0.29 (25%) in RPBE. In rev-vdW-DF2, all of them were too strong. RPBE's error is mostly that of NH₃ and two alkanes, which it binds too weakly or not at all. In rev-vdW-DF2, 7 differences between them of over 0.2 eV (0.61 on average) were 25% off, and 100% had the right sign. So rev-vdW-DF2 missed our pass mark (0.2 eV and 25%, with differences under 50% off and 85% right in sign). Trends between faces are barely tested. No measured case had a halogen, a precursor or a large ligand, or was on Mo or a compound."], "this_network": {"fragments": 86, "steps": {"with a saddle": 152, "with no saddle on their lowest proposed path": 3, "with an estimated top": 4}, "layers": 13}, "how_steps_are_given": "Each functional's list is the reaction energy and the barrier (electronic, in eV), and log10 of the rate constant per second at 200, 300 and 400 °C. All are for the bare face, and count from reactants that lie apart, so crowding changes them. A rate is the constant times each reactant's coverage, and a landing's is for one site at its dose's pressure. The bonds and the prefactor are rev-vdW-DF2's, and the prefactor goes with the electronic barrier at 300 °C. The lists of fastest steps rank only scissions, chosen transfers and desorption, and not additions or most other reverse steps, which may be faster.", "cycle": {"simulation": "rev-vdW-DF2's at 350 °C", "outcome": "self-limited growth", "its last cycle's balance for each Rh atom, to two figures, without traces but with side reactions, which an endless supply of gas can make huge": "Rh(CH2CHCHCH2)Cp(g) + 8.4 O2(g) → Rh(s) + 0.49 CH2CHCHCH2(g) + 6.1 CO2(g) + 0.98 CO(g) + 0.32 H2(g) + 3.7 H2O(g)", "route": "One closed route along that cycle's net flows, for one unit of Rh. Others run beside it, so its net reaction needn't be the balance.", "net": {"reaction": "Rh(CH2CHCHCH2)Cp(g) + 47/4 O2(g) → Rh(s) + 9 CO2(g) + 11/2 H2O(g)", "electronic energy, and free energy at 200, 300 and 400 °C with each gas at 1 bar, in eV": {"rev-vdW-DF2": [-50.04, -50.6, -50.79, -50.99], "r²SCAN+rVV10": [-49.57, -50.13, -50.32, -50.52], "optB88-vdW": [-50.1, -50.65, -50.85, -51.04], "RPBE": [-49.09, -49.64, -49.83, -50.03]}, "agreement": "The functionals agree on the sign at 300 °C, where they differ by up to 1.02 eV, or 2% of its mean size.", "by_other_methods": {"about": "Enthalpy at 298 K, partly from measurement. The gases and the solid's free atoms are in each method, in Gaussians, with rev-vdW-DF2's vibrations. The atoms condense by their elements' measured enthalpies of sublimation (CRC Handbook, 2000), and a compound forms from its elements in rev-vdW-DF2. It has no spin–orbit coupling, whose lowering of a heavy atom would put deposition further downhill. No rate or simulation uses it. Against the tabulated enthalpies of 12 reductions of gaseous halides and oxides by H₂, the mean absolute error was 0.46 eV (20% of the mean size) in ωB97M-V, 0.55 (23%) in ωB97M(2) and 0.35 (15%) in CCSD(T). So ωB97M-V missed our pass mark (0.5 eV and 15%). On the 26 reactions by which the slabs' methods were checked, the mean absolute error was 0.72 eV (21% of the mean size) in ωB97M-V, 0.85 (25%) in ωB97M(2) and 0.32 (9.4%) in CCSD(T). On the 3 that burn ligands, the mean absolute error was 1.68 eV (2.7% of the mean size) in ωB97M-V, 1.68 (2.7%) in ωB97M(2) and 0.32 (2.1%) in CCSD(T) (on the 1 that gave a value). No scored case had Rh or Ir.", "enthalpy_at_25_°C_eV": {"CCSD(T)": -52.83, "ωB97M-V": -52.35, "ωB97M(2)": -51.94}}}, "doses": [{"dose": "Rh(CH2CHCHCH2)Cp", "sum": "Rh(CH2CHCHCH2)Cp(g) + 7/2 O* → Rh(s) + CCHCHCC* + CHCHC* + 7/2 H2O(g) + C*", "steps": [{"step": "Rh(CH2CHCHCH2)Cp(g) → Rh(CH2CHCHCH2)(Cp)*", "rev-vdW-DF2": [-3.84, 0.0, 3.7, 3.7, 3.7], "r²SCAN+rVV10": [-4.38, 0.0, 3.7, 3.7, 3.7], "optB88-vdW": [-3.79, 0.0, 3.7, 3.7, 3.7], "RPBE": [-1.25, 0.0, 3.7, 3.7, 3.7]}, {"step": "Rh(CH2CHCHCH2)(Cp)* → Rh(Cp)* + CH2CHCHCH2*", "note": "Its top is the highest of several saddles.", "rev-vdW-DF2": [-1.41, 0.08, 12.5, 12.6, 12.7], "r²SCAN+rVV10": [-1.5, 0.08, 12.4, 12.5, 12.6], "optB88-vdW": [-1.37, 0.09, 12.3, 12.4, 12.5], "RPBE": [-1.75, 0.06, 12.7, 12.7, 12.8], "bonds_at_the_saddle": "Rh–C 2.26 Å", "log10_prefactor": 13.3}, {"step": "Rh(Cp)* → Rh* + (Cp)*", "rev-vdW-DF2": [0.12, 0.44, 8.0, 8.8, 9.4], "r²SCAN+rVV10": [0.14, 0.46, 7.9, 8.7, 9.3], "optB88-vdW": [0.11, 0.43, 8.1, 8.9, 9.5], "RPBE": [0.16, 0.58, 6.6, 7.6, 8.4], "bonds_at_the_saddle": "Rh–C 2.90 Å", "log10_prefactor": 12.7}, {"step": "(Cp)* → cyclo[CCHCHCHCH]* + H*", "rev-vdW-DF2": [0.12, 0.76, 6.8, 8.0, 8.8], "r²SCAN+rVV10": [-0.07, 0.64, 8.1, 9.1, 9.7], "optB88-vdW": [0.25, 0.91, 5.2, 6.7, 7.7], "RPBE": [0.53, 1.18, 2.4, 4.4, 5.7], "bonds_at_the_saddle": "C–H 1.58 Å", "log10_prefactor": 14.7}, {"step": "cyclo[CCHCHCHCH]* → cyclo[CCCHCHCH]* + H*", "rev-vdW-DF2": [0.24, 0.83, 5.5, 6.8, 7.7], "r²SCAN+rVV10": [0.27, 0.91, 4.6, 6.1, 7.1], "optB88-vdW": [0.27, 0.9, 4.8, 6.2, 7.3], "RPBE": [0.31, 0.83, 5.5, 6.8, 7.8], "bonds_at_the_saddle": "C–H 1.57 Å", "log10_prefactor": 14.1}, {"step": "cyclo[CCCHCHCH]* → CCHCHCHC*", "rev-vdW-DF2": [-1.0, 0.44, 9.0, 9.8, 10.3], "r²SCAN+rVV10": [-1.07, 0.44, 9.1, 9.8, 10.4], "optB88-vdW": [-1.0, 0.48, 8.6, 9.4, 10.0], "RPBE": [-1.07, 0.36, 9.9, 10.5, 10.9], "bonds_at_the_saddle": "C–C 1.85 Å", "log10_prefactor": 13.7}, {"step": "CH2CHCHCH2* → CH2CHCCH2* + H*", "rev-vdW-DF2": [0.47, 0.96, 3.7, 5.2, 6.3], "r²SCAN+rVV10": [0.45, 0.99, 3.3, 4.9, 6.1], "optB88-vdW": [0.56, 1.02, 3.0, 4.7, 5.9], "RPBE": [0.91, 1.15, 1.6, 3.5, 4.9], "bonds_at_the_saddle": "C–H 1.64 Å", "log10_prefactor": 13.6}, {"step": "CCHCHCHC* → CCHCHCC* + H*", "rev-vdW-DF2": [0.41, 1.03, 3.8, 5.5, 6.7], "r²SCAN+rVV10": [0.3, 0.99, 4.3, 5.9, 7.0], "optB88-vdW": [0.52, 1.15, 2.6, 4.5, 5.9], "RPBE": [0.51, 1.13, 2.8, 4.7, 6.0], "bonds_at_the_saddle": "C–H 1.72 Å", "log10_prefactor": 14.6}, {"step": "CH2CHCCH2* → CH2CHCCH* + H*", "rev-vdW-DF2": [-0.5, 0.35, 10.6, 11.1, 11.4], "r²SCAN+rVV10": [-0.63, 0.28, 11.4, 11.7, 11.9], "optB88-vdW": [-0.41, 0.48, 9.2, 9.9, 10.4], "RPBE": [-0.44, 0.43, 9.8, 10.4, 10.8], "bonds_at_the_saddle": "C–H 1.43 Å", "log10_prefactor": 14.1}, {"step": "CH2CHCCH* → CHCHCCH* + H*", "rev-vdW-DF2": [-0.03, 0.56, 8.4, 9.3, 9.9], "r²SCAN+rVV10": [-0.13, 0.59, 8.1, 9.0, 9.7], "optB88-vdW": [0.04, 0.59, 8.1, 9.0, 9.7], "RPBE": [0.07, 0.52, 8.8, 9.6, 10.2], "bonds_at_the_saddle": "C–H 1.59 Å", "log10_prefactor": 14.2}, {"step": "CHCHCCH* → CHCHC* + CH*", "rev-vdW-DF2": [-0.59, 0.63, 6.2, 7.3, 8.2], "r²SCAN+rVV10": [-0.68, 0.66, 5.9, 7.1, 7.9], "optB88-vdW": [-0.54, 0.62, 6.3, 7.4, 8.2], "RPBE": [-0.61, 0.57, 6.8, 7.8, 8.6], "bonds_at_the_saddle": "C–C 2.39 Å", "log10_prefactor": 12.9}, {"step": "CH* → C* + H*", "rev-vdW-DF2": [-0.16, 0.72, 6.8, 7.9, 8.7], "r²SCAN+rVV10": [-0.24, 0.72, 6.8, 7.9, 8.7], "optB88-vdW": [-0.09, 0.81, 5.8, 7.1, 8.0], "RPBE": [-0.11, 0.77, 6.2, 7.5, 8.3], "bonds_at_the_saddle": "C–H 1.37 Å", "log10_prefactor": 14.2}, {"step": "Rh* → Rh(s)", "reaction_energy_eV": {"rev-vdW-DF2": -0.4, "r²SCAN+rVV10": -0.39, "optB88-vdW": -0.38, "RPBE": -0.34}}, {"step": "H* + O* → OH*", "times": "7", "rev-vdW-DF2": [-0.11, 0.82, 5.0, 6.4, 7.4], "r²SCAN+rVV10": [-0.13, 0.86, 4.5, 6.1, 7.1], "optB88-vdW": [-0.13, 0.88, 4.3, 5.9, 7.0], "RPBE": [-0.14, 0.95, 3.6, 5.3, 6.5], "bonds_at_the_saddle": "O–H 1.46 Å", "log10_prefactor": 13.6}, {"step": "2 OH* → H2O* + O*", "times": "7/2", "rev-vdW-DF2": [0.6, 0.68, 6.3, 7.4, 8.1], "r²SCAN+rVV10": [0.72, 0.75, 5.6, 6.7, 7.6], "optB88-vdW": [0.62, 0.68, 6.3, 7.3, 8.1], "RPBE": [0.54, 0.8, 5.0, 6.3, 7.2], "bonds_at_the_saddle": "O–H 1.30 Å, H–O 1.16 Å", "log10_prefactor": 13.3}, {"step": "H2O* → H2O(g)", "times": "7/2", "rev-vdW-DF2": [0.65, 0.65, 8.3, 9.4, 10.0], "r²SCAN+rVV10": [0.8, 0.8, 6.8, 8.1, 8.9], "optB88-vdW": [0.65, 0.65, 8.3, 9.3, 10.0], "RPBE": [0.23, 0.23, 12.8, 13.0, 13.1], "log10_prefactor": 15.1}]}, {"dose": "O2", "sum": "CCHCHCC* + CHCHC* + 47/4 O2(g) + C* → 9 CO2(g) + 2 H2O(g) + 7/2 O*", "steps": [{"step": "CCHCHCC* → CCHCHC* + C*", "rev-vdW-DF2": [-0.3, 1.31, -0.2, 2.2, 3.9], "r²SCAN+rVV10": [-0.46, 1.33, -0.4, 2.0, 3.7], "optB88-vdW": [-0.18, 1.4, -1.1, 1.4, 3.2], "RPBE": [-0.21, 1.4, -1.1, 1.4, 3.2], "bonds_at_the_saddle": "C–C 2.03 Å", "log10_prefactor": 13.7}, {"step": "O2(g) → O2*", "times": "47/4", "rev-vdW-DF2": [-2.22, 0.0, 5.2, 5.1, 5.1], "r²SCAN+rVV10": [-2.15, 0.0, 5.2, 5.1, 5.1], "optB88-vdW": [-2.24, 0.0, 5.2, 5.1, 5.1], "RPBE": [-1.64, 0.0, 5.2, 5.1, 5.1]}, {"step": "O2* → 2 O*", "times": "47/4", "rev-vdW-DF2": [-2.45, 0.23, 10.8, 11.2, 11.5], "r²SCAN+rVV10": [-2.6, 0.33, 9.7, 10.3, 10.7], "optB88-vdW": [-2.46, 0.2, 11.1, 11.4, 11.7], "RPBE": [-2.34, 0.22, 10.9, 11.3, 11.6], "bonds_at_the_saddle": "O–O 1.72 Å", "log10_prefactor": 13.2}, {"step": "CCHCHC* + O* → CCHCHCO*", "rev-vdW-DF2": [0.19, 1.17, 0.2, 2.3, 3.9], "r²SCAN+rVV10": [0.28, 1.21, -0.2, 2.1, 3.6], "optB88-vdW": [0.14, 1.19, 0.0, 2.2, 3.8], "RPBE": [0.21, 1.35, -1.7, 0.8, 2.6], "bonds_at_the_saddle": "C–O 1.86 Å", "log10_prefactor": 12.7}, {"step": "CCHCHCO* → CHCHC* + CO*", "rev-vdW-DF2": [-1.01, 0.23, 11.3, 11.8, 12.1], "r²SCAN+rVV10": [-1.1, 0.21, 11.5, 11.9, 12.2], "optB88-vdW": [-1.05, 0.22, 11.4, 11.8, 12.2], "RPBE": [-1.38, 0.0, 13.0, 13.1, 13.1], "bonds_at_the_saddle": "C–C 1.77 Å", "log10_prefactor": 13.8}, {"step": "CHCHC* + O* → CHCHCO*", "times": "2", "rev-vdW-DF2": [0.47, 1.35, -1.5, 0.9, 2.7], "r²SCAN+rVV10": [0.49, 1.38, -1.9, 0.7, 2.5], "optB88-vdW": [0.41, 1.37, -1.8, 0.7, 2.5], "RPBE": [0.44, 1.55, -3.6, -0.8, 1.2], "bonds_at_the_saddle": "C–O 1.95 Å", "log10_prefactor": 12.8}, {"step": "CHCHCO* → C2H2* + CO*", "times": "2", "rev-vdW-DF2": [-1.02, 0.44, 9.1, 9.8, 10.4], "r²SCAN+rVV10": [-1.07, 0.43, 9.2, 9.9, 10.5], "optB88-vdW": [-0.97, 0.51, 8.3, 9.2, 9.9], "RPBE": [-1.09, 0.49, 8.6, 9.4, 10.0], "bonds_at_the_saddle": "C–C 1.77 Å", "log10_prefactor": 13.7}, {"step": "C2H2* → CHC* + H*", "times": "2", "rev-vdW-DF2": [-0.43, 0.21, 12.4, 12.6, 12.7], "r²SCAN+rVV10": [-0.5, 0.18, 12.7, 12.8, 12.9], "optB88-vdW": [-0.37, 0.28, 11.5, 11.9, 12.1], "RPBE": [-0.44, 0.2, 12.4, 12.6, 12.7], "bonds_at_the_saddle": "C–H 1.55 Å", "log10_prefactor": 14.4}, {"step": "CHC* → C2* + H*", "times": "2", "rev-vdW-DF2": [0.39, 1.05, 3.4, 5.1, 6.4], "r²SCAN+rVV10": [0.32, 1.05, 3.4, 5.2, 6.4], "optB88-vdW": [0.44, 1.11, 2.7, 4.6, 5.9], "RPBE": [0.48, 1.13, 2.5, 4.5, 5.8], "bonds_at_the_saddle": "C–H 1.56 Å", "log10_prefactor": 14.4}, {"step": "C2* + O* → CCO*", "times": "2", "rev-vdW-DF2": [-0.06, 1.77, -6.2, -2.9, -0.6], "r²SCAN+rVV10": [0.02, 1.87, -7.2, -3.8, -1.3], "optB88-vdW": [-0.08, 1.73, -5.8, -2.6, -0.3], "RPBE": [-0.25, 1.9, -7.6, -4.1, -1.6], "bonds_at_the_saddle": "C–O 2.06 Å", "log10_prefactor": 12.7}, {"step": "CCO* → CO* + C*", "times": "2", "rev-vdW-DF2": [-0.96, 0.45, 8.7, 9.5, 10.1], "r²SCAN+rVV10": [-1.08, 0.47, 8.5, 9.4, 10.0], "optB88-vdW": [-0.93, 0.45, 8.7, 9.5, 10.1], "RPBE": [-1.0, 0.44, 8.8, 9.6, 10.2], "bonds_at_the_saddle": "C–C 1.90 Å", "log10_prefactor": 13.5}, {"step": "C* + O* → CO*", "times": "4", "rev-vdW-DF2": [-0.45, 1.25, -0.7, 1.6, 3.3], "r²SCAN+rVV10": [-0.34, 1.33, -1.5, 1.0, 2.7], "optB88-vdW": [-0.59, 1.19, 0.0, 2.2, 3.7], "RPBE": [-0.75, 1.32, -1.4, 1.0, 2.8], "bonds_at_the_saddle": "C–O 2.04 Å", "log10_prefactor": 12.7}, {"step": "CO* + O* → CO2*", "times": "9", "rev-vdW-DF2": [0.62, 1.23, -1.0, 1.3, 2.9], "r²SCAN+rVV10": [0.47, 1.14, -0.1, 2.0, 3.5], "optB88-vdW": [0.7, 1.29, -1.7, 0.7, 2.4], "RPBE": [1.05, 1.63, -5.2, -2.2, -0.1], "bonds_at_the_saddle": "C–O 1.89 Å", "log10_prefactor": 12.1}, {"step": "CO2* → CO2(g)", "times": "9", "rev-vdW-DF2": [0.69, 0.69, 9.2, 10.5, 11.4], "r²SCAN+rVV10": [1.05, 1.05, 5.5, 7.4, 8.7], "optB88-vdW": [0.61, 0.61, 10.0, 11.2, 11.9], "RPBE": [-0.37, 0.0, 13.0, 13.1, 13.1], "log10_prefactor": 16.6}, {"step": "H* + O* → OH*", "times": "4", "values": "as above"}, {"step": "2 OH* → H2O* + O*", "times": "2", "values": "as above"}, {"step": "H2O* → H2O(g)", "times": "2", "values": "as above"}]}]}, "competing_reactions": {"fastest_steps_of_each_reactant_and_ligand": {"Rh(CH2CHCHCH2)(Cp)*": [{"step": "Rh(CH2CHCHCH2)(Cp)* → Rh(Cp)* + CH2CHCHCH2*", "values": "as above"}, {"step": "Rh(CH2CHCHCH2)(Cp)* → Rh(CH2CHCHCH2)* + (Cp)*", "note": "Its lowest proposed path only rose, with no saddle, so the barrier is a lower bound for that path.", "rev-vdW-DF2": [-1.2, 0.13, 11.5, 11.8, 11.9], "r²SCAN+rVV10": [-1.19, 0.12, 11.6, 11.8, 12.0], "optB88-vdW": [-1.2, 0.11, 11.7, 11.9, 12.1], "RPBE": [-1.53, 0.04, 12.4, 12.5, 12.6], "log10_prefactor": 12.9}, {"step": "Rh(CH2CHCHCH2)(Cp)* → Rh(cyclo[CCHCHCHCH])(CH2CHCHCH2)* + H*", "rev-vdW-DF2": [-0.98, 0.51, 8.5, 9.2, 9.8], "r²SCAN+rVV10": [-1.06, 0.5, 8.5, 9.3, 9.8], "optB88-vdW": [-0.87, 0.61, 7.4, 8.3, 9.0], "RPBE": [-1.02, 0.59, 7.6, 8.5, 9.2], "bonds_at_the_saddle": "C–H 1.64 Å", "log10_prefactor": 13.7}, {"step": "Rh(CH2CHCHCH2)(Cp)* → Rh(CH2CHCHCH2)Cp(g)", "rev-vdW-DF2": [3.84, 3.84, -23.7, -16.5, -11.4], "r²SCAN+rVV10": [4.38, 4.38, -29.4, -21.2, -15.5], "optB88-vdW": [3.79, 3.79, -23.1, -16.0, -11.1], "RPBE": [1.25, 1.25, 3.9, 6.3, 7.9], "log10_prefactor": 17.3}], "O2*": [{"step": "O2* → 2 O*", "values": "as above"}, {"step": "O2* → O2(g)", "rev-vdW-DF2": [2.22, 2.22, -6.6, -2.6, 0.2], "r²SCAN+rVV10": [2.15, 2.15, -5.9, -2.0, 0.7], "optB88-vdW": [2.24, 2.24, -6.9, -2.8, 0.0], "RPBE": [1.64, 1.64, -0.4, 2.5, 4.5], "log10_prefactor": 16.9}], "CH2CHCHCH2*": [{"step": "CH2CHCHCH2* → CH2CHCCH2* + H*", "values": "as above"}, {"step": "CH2CHCHCH2* + O* → CH2CHCCH2* + OH*", "rev-vdW-DF2": [0.36, 1.68, -4.1, -1.3, 0.7], "r²SCAN+rVV10": [0.32, 1.74, -4.8, -1.9, 0.2], "optB88-vdW": [0.43, 1.75, -4.8, -1.9, 0.2], "RPBE": [0.77, 2.2, -9.7, -5.9, -3.2], "bonds_at_the_saddle": "C–H 1.39 Å, H–O 1.21 Å", "log10_prefactor": 13.5}, {"step": "CH2CHCHCH2* → CH2CHCHCH2(g)", "rev-vdW-DF2": [2.88, 2.88, -12.6, -7.4, -3.7], "r²SCAN+rVV10": [3.29, 3.29, -17.0, -11.0, -6.8], "optB88-vdW": [2.79, 2.79, -11.6, -6.5, -3.0], "RPBE": [1.74, 1.74, -0.4, 2.7, 4.9], "log10_prefactor": 18.0}], "(Cp)*": [{"step": "(Cp)* → cyclo[CCHCHCHCH]* + H*", "values": "as above"}, {"step": "(Cp)* + O* → cyclo[CCHCHCHCH]* + OH*", "rev-vdW-DF2": [0.01, 1.24, 1.2, 3.2, 4.7], "r²SCAN+rVV10": [-0.21, 1.21, 1.5, 3.5, 4.9], "optB88-vdW": [0.12, 1.33, 0.2, 2.4, 4.0], "RPBE": [0.39, 1.58, -2.4, 0.2, 2.1], "bonds_at_the_saddle": "C–H 1.45 Å, H–O 1.18 Å", "log10_prefactor": 14.1}]}, "the_precursor_alone": {"about": "One dose and purge of the precursor on the clean face at 400 °C, in rev-vdW-DF2's simulation.", "gases_given_off_less_taken_up_per_nm2": {"H2(g)": 6.0, "Rh(CH2CHCHCH2)Cp(g)": -2.2, "CH2CHCHCH2(g)": 0.76, "C2H2(g)": 0.16}, "left_on_each_nm2": {"CHCHC*": 2.9, "C2*": 2.3, "C*": 0.83, "CCHCHCHC*": 0.43}, "one_of_its_routes": "Rh(CH2CHCHCH2)Cp(g) → Rh(s) + CH2CHCHCH2(g) + CCHCHCHC* + H2(g)", "steps": [{"step": "Rh(CH2CHCHCH2)Cp(g) → Rh(CH2CHCHCH2)(Cp)*", "values": "as above"}, {"step": "Rh(CH2CHCHCH2)(Cp)* → Rh(Cp)* + CH2CHCHCH2*", "values": "as above"}, {"step": "Rh(Cp)* → Rh* + (Cp)*", "values": "as above"}, {"step": "(Cp)* → cyclo[CCHCHCHCH]* + H*", "values": "as above"}, {"step": "cyclo[CCHCHCHCH]* → cyclo[CCCHCHCH]* + H*", "values": "as above"}, {"step": "cyclo[CCCHCHCH]* → CCHCHCHC*", "values": "as above"}, {"step": "CH2CHCHCH2* → CH2CHCHCH2(g)", "values": "as above"}, {"step": "2 H* → H2*, with no saddle by assumption", "note": "Many starts of H2* fell apart as they relaxed on the learned potential PET-MAD, so the simulation lets it split and rejoin with no saddle, beside any path that has one. DFT didn't test that.", "reaction_energy_eV": {"rev-vdW-DF2": 0.54, "r²SCAN+rVV10": 0.6, "optB88-vdW": 0.52, "RPBE": 0.48}}, {"step": "H2* → H2(g)", "rev-vdW-DF2": [0.59, 0.59, 8.3, 9.3, 10.0], "r²SCAN+rVV10": [0.75, 0.75, 6.5, 7.8, 8.7], "optB88-vdW": [0.52, 0.52, 9.0, 9.8, 10.4], "RPBE": [0.38, 0.38, 10.5, 11.1, 11.5], "log10_prefactor": 14.4}, {"step": "Rh* → Rh(s)", "values": "as above"}]}, "by_thermodynamics": {"about": "Each reactant's most favourable overall reaction by itself or with the film, whatever its rate, among the calculated solids and this network's gases, by rev-vdW-DF2's free energy at 300 °C.", "Rh(CH2CHCHCH2)Cp": {"reaction": "Rh(CH2CHCHCH2)Cp(g) → Rh(s) + 25/4 C(s) + 11/4 CH4(g)", "electronic energy, and free energy at 200, 300 and 400 °C with each gas at 1 bar, in eV": {"rev-vdW-DF2": [-4.74, -5.7, -5.88, -6.05], "r²SCAN+rVV10": [-4.87, -5.83, -6.01, -6.18], "optB88-vdW": [-4.88, -5.84, -6.02, -6.19], "RPBE": [-3.77, -4.73, -4.91, -5.08]}, "agreement": "The functionals agree on the sign at 300 °C, where they differ by up to 1.11 eV, or 19% of its mean size."}, "O2": {"reaction": "Rh(s) + O2(g) → RhO2(s)", "electronic energy, and free energy at 200, 300 and 400 °C with each gas at 1 bar, in eV": {"rev-vdW-DF2": [-2.83, -1.84, -1.65, -1.45], "r²SCAN+rVV10": [-3.03, -2.04, -1.85, -1.66], "optB88-vdW": [-3.05, -2.07, -1.87, -1.68], "RPBE": [-1.83, -0.85, -0.65, -0.46]}, "agreement": "The functionals agree on the sign at 300 °C, where they differ by up to 1.22 eV, or 81% of its mean size."}}, "decomposition_in_the_gas": {"method": "Single points in Gaussian bases in our DFT code, on PBE0-D3(BJ) structures, for the single steps that a search with the learned potential OrbMol-v2 found likeliest. Saddles have transition-state theory's rates, and bonds that break without one a ceiling, from rejoining at every collision. The rates are for 10 Pa of the vapour in 100 Pa of N2, and are forward ones alone, so less is lost where the products rejoin. Surfaces, chains and routes of several steps aren't counted, and can be far faster. Against 5 measured rates of silanes' and aluminium alkyls' eliminations at high pressure, the rates were off by a mean factor of 18.1 in ωB97M-V, 19.8 in PBE0-D3(BJ) and 86.0 in r²SCAN-D4. As free-energy barriers, in ωB97M-V, 8 differences between them of over 0.2 eV (0.68 on average) were 29% off, and 100% had the right sign. So ωB97M-V missed our pass mark (tenfold, with differences under 50% off and 85% right in sign). No transition metal's rate was checked, nor the slowing at low pressure. These rates aren't in the simulation.", "Rh(CH2CHCHCH2)Cp": {"fastest_at_400_°C": "Rh(CH2CHCHCH2)Cp → RhCp + CH2CHCHCH2", "doubts": ["Some of these results are doubtful; see the notes after them."], "log10 of a ceiling on the calculated channels' forward rate per second at 200, 300 and 400 °C": {"ωB97M-V": [-13.3, -7.4, -3.3], "PBE0-D3(BJ)": [-15.5, -9.2, -4.9], "r²SCAN-D4": [-17.8, -11.2, -6.5], "ωB97M(2)": [-20.0, -13.0, -8.1], "CCSD(T)": [-18.4, -11.7, -6.9]}, "notes_on_the_results": {"doubts": ["The fastest channel, Rh(CH2CHCHCH2)Cp → RhCp + CH2CHCHCH2, needs a change of spin, so its real rate may be lower by many powers of ten.", "ωB97M-V's energy of Rh(CH2CHCHCH2)Cp → RhCp + CH2CHCHCH2 is 47 kJ/mol below CCSD(T)'s 361 (both electronic), so the main value is unsure."]}}, "O2": {"fastest_at_400_°C": "O2 → 2 O", "log10 of a ceiling on the calculated channels' forward rate per second at 200, 300 and 400 °C": {"ωB97M-V": [-48.3, -38.7, -32.0], "PBE0-D3(BJ)": [-49.1, -39.4, -32.5], "r²SCAN-D4": [-51.4, -41.2, -34.1], "ωB97M(2)": [-47.9, -38.4, -31.7], "CCSD(T)": [-45.8, -36.6, -30.2]}}}}, "simulated_growth": {"about": "Simulated every 25 °C. Growth is the metal's atoms a nm² in the last cycle, and counts from 0.15. It's unlimited, as in chemical vapour deposition, if it's over 30 or if a dose of the precursor by itself still deposits over a quarter as much after 200 to 1,900 s of it, on the shared steps, which lack any traps or routes that this cycle's add. That deposit may then still be changing, by tenfold or more. What one reactant deposits otherwise is named at about that share, and etching is a net loss of the metal. Such rates assume an endless supply of gas. Self-limited growth needn't be saturated, since the cycle may clear the residues that stop a reactant by itself. A window is where growth is self-limited, the metal's share of the deposit is within 9 at.% of the film's, the precursor doesn't go on depositing with its residues, and no foreign solid is named. One is named only if it's favoured at the end of every dose (in unlimited growth, of the precursor's), among the elements and the incomplete set of compounds, nearly all binary, that were calculated. The face also has to hold over one atom a nm² of each of its foreign elements, even if only in whole ligands, so a solid may be favoured within a window too. Of several, the one that gains most for each of its atoms is named, though another may be more stable. All four functionals put every checked deposition from a halide, a carbonyl or RuO4 too far uphill, by about half of its enthalpy's mean size, so a lack of growth, or etching, may be false even where they agree.", "doubt": "In the model all sites are alike, and each fragment and top has the best place that was found, so on this face every site can act as the step's edge, and the terraces have no paths of their own. As the precursor lands, a ligand already lets go of much of its hold on the metal, so its binding includes that, and its first barriers aren't those of the whole molecule. Whether a search finds such a form is partly chance, and can make similar precursors' binding differ by over 2 eV. The precursor's carbon has no sink in the model's main runs, so any that stays shuts the face, and limits the growth by assumption. A lack of deposition by the precursor alone, or a window's upper end, is therefore no sign that it's stable. In the other limit, if its carbon can also become graphite with no barrier, which may be too easy, the precursor alone first goes on depositing at 325 °C in rev-vdW-DF2. Only bare C atoms and chains become graphite, so any other fragments can jam the face, and delay that by over 100 K. RhO2 leaves as fast as its vapour pressure in the model allows at 350 to 425 °C in RPBE. That rate is an upper bound, and the pressure can be several powers of ten off, so any etching, onset or end of growth there is unsure. In rev-vdW-DF2 at 50 to 75 and 325 to 650 °C the cycles leave over 1.5 units of adsorbed oxide on each nm². It's crowded by its footprint, a rough rule on which the growth can depend strongly. Near or below the simulated amounts of O*, DFT's layers rebuild the face or react, so their saturation is unsure, and a real face may go on reacting.", "rev-vdW-DF2": {"outcomes": {"50 to 250 °C": "no growth of Rh, with solid RhO2 favoured", "275 to 650 °C": "self-limited growth"}, "°C": [100, 150, 200, 250, 300, 350, 400], "Rh in a cycle": [0.01, 0, 0, 0, 4.2, 2.9, 3.0], "Rh from the precursor alone, with no sink for its carbon": [0, 0, 0, 0, 0, 0, 0], "Rh from the precursor alone, if its residues can form solids, and its carbon graphite, with no barrier": [0, 0.019, 0, 0, 0, 3.8, 3.8], "C left in broken ligands by its first dose": [19, 19, 19, 18, 17, 17, 16], "at_250_°C_where_the_cycles_give_no_growth": {"left_on_each_nm2": {"O*": 22, "CCHCHCC*": 3.8}, "most_limiting_step": "CCHCHCC* → CCHCHC* + C*, in the dose and purge of O2. Its barrier on the bare face is 1.31 eV. Made ten times faster both ways, it raises the growth a few cycles later from 0.00031 to 0.032, the most of 25 tried that pile up no residue. Over the last 20 of 200 more cycles the mean growth is 0.052 with that haste, and 0.00031 without."}}, "r²SCAN+rVV10": {"outcomes": {"50 to 100 °C": "no growth of Rh, with solid Rh2O3 favoured", "125 to 325 °C": "no growth of Rh, with solid RhO2 favoured", "350 to 375 °C": "self-limited growth, with solid Rh2O3 favoured", "400 to 650 °C": "self-limited growth"}, "°C": [100, 150, 200, 250, 300, 350, 400], "Rh in a cycle": [0, 0, 0, 0, 0, 3.8, 4.9], "Rh from the precursor alone, with no sink for its carbon": [0, 0, 0, 0, 0, 0, 0], "Rh from the precursor alone, if its residues can form solids, and its carbon graphite, with no barrier": [0, 0, 0.011, 0, 0, 0, 3.5], "C left in broken ligands by its first dose": [19, 19, 19, 18, 18, 17, 17], "at_325_°C_where_the_cycles_give_no_growth": {"left_on_each_nm2": {"O*": 21, "CCHCHCC*": 3.7, "RhO2*": 0.17}, "most_limiting_step": "CCHCHCC* → CCHCHC* + C*, in the dose and purge of O2. Its barrier on the bare face is 1.33 eV. Made ten times faster both ways, it raises the growth a few cycles later from 0.1 to 3.8, the most of 28 tried that pile up no residue. Over the last 20 of 200 more cycles the mean growth is 3.8 with that haste, and 0.1 without."}}, "optB88-vdW": {"outcomes": {"50 to 250 °C": "no growth of Rh, with solid RhO2 favoured", "275 to 650 °C": "self-limited growth"}, "°C": [100, 150, 200, 250, 300, 350, 400], "Rh in a cycle": [0, 0, 0, 0, 4.6, 3.5, 3.2], "Rh from the precursor alone, with no sink for its carbon": [0, 0, 0, 0, 0, 0, 0.025], "Rh from the precursor alone, if its residues can form solids, and its carbon graphite, with no barrier": [0, 0, 0, 0, 0, 4.0, 3.9], "C left in broken ligands by its first dose": [19, 19, 19, 18, 18, 17, 16], "at_250_°C_where_the_cycles_give_no_growth": {"left_on_each_nm2": {"O*": 22, "CCHCHCC*": 3.8}, "most_limiting_step": "CCHCHCC* → CCHCHC* + C*, in the dose and purge of O2. Its barrier on the bare face is 1.40 eV. Made ten times faster both ways, it raises the growth a few cycles later from 0.00016 to 0.0018, the most of 25 tried that pile up no residue. Over the last 20 of 200 more cycles the mean growth is 0.0025 with that haste, and 0.00016 without."}}, "RPBE": {"outcomes": {"50 to 125 °C": "no growth of Rh, with solid C favoured", "150 °C": "self-limited growth, with solid C favoured", "175 to 400 °C": "self-limited growth", "425 to 650 °C": "etching"}, "°C": [100, 150, 200, 250, 300, 350, 400], "Rh in a cycle": [0, 0.27, 0.93, 2.8, 3.3, 3.5, 1.4], "Rh from the precursor alone, with no sink for its carbon": [0, 0, 0, 0, 0, 0, 0], "Rh from the precursor alone, if its residues can form solids, and its carbon graphite, with no barrier": [0.0058, 0.016, 0, 5.8, 5.8, 8.0, 5000], "C left in broken ligands by its first dose": [11, 14, 14, 12, 12, 12, 11], "at_125_°C_where_the_cycles_give_no_growth": {"left_on_each_nm2": {"RhO2*": 4.2, "RhO(Cp)*": 2.0, "CCHCHCC*": 0.093, "CCHCHCHC*": 0.066}, "most_limiting_step": "(Cp)* → cyclo[CCHCHCHCH]* + H*, in the dose and purge of Rh(CH2CHCHCH2)Cp. Its barrier on the bare face is 1.18 eV. Made ten times faster both ways, it raises the growth a few cycles later from 0.014 to 0.055, the most of 34 tried that pile up no residue. Over the last 20 of 200 more cycles the mean growth is 0.15 with that haste, and 0.014 without."}}, "rev-vdW-DF2, if every adsorbate crowds every other": {"50 to 350 °C": "no growth of Rh, with solid RhO2 favoured", "375 to 650 °C": "self-limited growth"}}, "one_simulated_cycle": {"about": "Cycle 3 of rev-vdW-DF2's simulation at 350 °C, on each nm². Only the largest amounts are given.", "doses": [{"dose": "Rh(CH2CHCHCH2)Cp", "gases_given_off_less_taken_up": {"H2O(g)": 6.7, "Rh(CH2CHCHCH2)Cp(g)": -2.9, "CO(g)": 2.8, "CH2CHCHCH2(g)": 1.4, "H2(g)": 0.93, "CO2(g)": 0.11}, "left_after_its_purge": {"CCHCHCC*": 2.3, "CHCHC*": 1.9, "C*": 0.22, "C2*": 0.2}}, {"dose": "O2", "gases_given_off_less_taken_up": {"O2(g)": -25, "CO2(g)": 18, "H2O(g)": 4.2, "CO(g)": 0.043}, "left_after_its_purge": {"O*": 4.7, "RhO2*": 2.5}}]}, "simulated_window_up_to_400_°C": {"rev-vdW-DF2": "275 to 400 °C", "r²SCAN+rVV10": "400 °C", "optB88-vdW": "275 to 400 °C", "RPBE": "175 to 400 °C", "agreement": "All have one, and share 400 °C.", "rev-vdW-DF2, if every adsorbate crowds every other": "375 to 400 °C", "what the precursor's own deposition leaves of each window if its carbon can also become graphite with no barrier": {"rev-vdW-DF2": "275 to 300 °C", "r²SCAN+rVV10": "none", "optB88-vdW": "275 to 325 °C", "RPBE": "175 to 225 °C"}, "caveat": "Within rev-vdW-DF2's window, a long dose of the precursor by itself favours solid C. It might go on decomposing on that solid, which the model can't show, so a real window may end far lower.", "solids_within_a_cycle": "At 350 °C rev-vdW-DF2 favours solid C after Rh(CH2CHCHCH2)Cp, by 0.60 eV an atom; and RhO2 after O2, by 0.39 eV an atom. The model keeps such atoms on top, for another dose to remove, so a real film may be less pure, or that solid.", "self-limited growth, without the window's other conditions": {"rev-vdW-DF2": "275 to 400 °C", "r²SCAN+rVV10": "350 to 400 °C", "optB88-vdW": "275 to 400 °C", "RPBE": "150 to 400 °C"}}}